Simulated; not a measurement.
{"formula": "InSe", "space_group": "I4/mmm", "property": "surface energy and work function", "of": {"face": "(1 0 1)", "termination": "Se, with In at 0.90 Å beneath it as cut"}, "method": {"name": "r²SCAN on a slab", "program": "dft", "known_error": "In our r²SCAN tests, work functions were 0.2 eV too low on average and up to 0.7 (37 faces of 16 crystals), and five elements' mean surface energies within 21% of measurement; compounds' are untested."}, "notes": ["The surface stress is rough: in our test on one face of a metal, it went from 0.8 to 1.9 N/m with the mesh and the thickness.", "The cut breaks 15.7 In–Se (2.96 Å) bonds per nm², for the two new faces together.", "The slab is bare and stoichiometric. A learned potential (PET-OMat) chose its cut and starting positions, from which r²SCAN relaxed it, with its middle held. A reconstruction may have been missed, and no other thickness was tried."], "caution": "Some of these results are doubtful; see the notes after them.", "structure": {"cell": {"a": 4.173, "c": 11.504}, "sites": [["In", "4e", 0, 0, 0.1228], ["Se", "4e", 0, 0, 0.3528]], "relaxed_in": "r²SCAN", "starting_structure": "a calculated one from the Materials Cloud three-dimensional crystals database, as copied in the data set Massive Atomic Diversity", "slab": {"atoms": 16, "thickness_A": 15.7, "surface_cell": {"a": 4.17, "b": 6.46, "gamma": 108.8}}}, "values": {"surface_energy_J_per_m2": 0.22, "work_function_eV": null, "tensile_surface_stress_averaged_over_directions_N_per_m": 1.4, "outer_atoms_move_out_from_slab_middle_A": {"Se": 0.32}}, "ground_state": {"method": "r²SCAN", "program": "dft", "energy_above_hull_meV_per_atom": 76, "magnetic_order": "none"}, "notes_on_the_results": {"notes": ["The crystal has next to no gap, but the slab has one of 0.76 eV, and its Fermi level is taken at the middle of that. So its levels are unreliable, and aren't given as values.", "The atoms of so soft a crystal can stay where the learned potential left them, with forces under the limit, so the outer atoms' moves are unsure.", "The remaining notes are on the crystal's structure and ground state.", "The crystal lies 76 meV per atom above another structure of this formula, one from the Materials Project in space group P6_3/mmc.", "The ground state's bands, in r²SCAN, touch or overlap only slightly, and that functional can close a real gap."]}, "run_times": {"this_property": ["The learned potential PET-OMat, first guess at the structure, which DFT may not use (4 atoms): 14 s on 4 vCPUs (AMD EPYC).", "The learned potential PET-OMat, screening and relaxations of candidate slabs, 3 runs (at most 112 atoms): from 44 s (1 face) to 3.4 min (13 faces) on 16 vCPUs (AMD EPYC), summing to 5.1 min.", "r²SCAN relaxation in a fixed cell, 3 runs (cell with vacuum): from 10 s (12 atoms, 81 k-points, 5 steps) to 33 s (16 atoms, 81 k-points, 7 steps) on 16 vCPUs (AMD EPYC), summing to 67 s.", "r²SCAN single point, 2 runs (cell with vacuum): 24 s (20 atoms, 100 k-points) and 31 s (16 atoms, 169 k-points) on 16 vCPUs (AMD EPYC).", "r²SCAN single point, 4 runs: from 32 s (12 atoms, 169 k-points, cell with vacuum) to 53 s (4 atoms, 2,873 k-points) on 4 vCPUs (AMD EPYC), summing to 2.8 min.", "r²SCAN single point with band energies, 2 runs (cell with vacuum): 32 s (16 atoms, 169 k-points, bands at 32 k-points) and 33 s (20 atoms, 100 k-points, bands at 26 k-points) on 16 vCPUs (AMD EPYC).", "Together these used 2.4 vCPU-hours.", "These runs were for 3 cuts of its faces together."]}}